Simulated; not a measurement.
{"material": "amorphous Si₄₆Ge₃₂Al₂₂ oxide", "family": "silicate glasses and oxynitrides", "design": {"base": "Si", "second": "Al", "second_percent": 22, "third": "Ge", "third_percent": 32, "fourth": null, "fourth_percent": 0, "nitrogen": 0}, "nominal_atomic_percent": {"Al": 7.61, "Ge": 11.07, "O": 65.4, "Si": 15.92}, "method": "One cell of this glass, which learned potentials quenched from the melt and DFT then relaxed. One cell's values scatter about the glass's. Springs kept the hot anions from pairing. So fast a quench leaves more disorder than a real glass has, and the composition may really crystallise or unmix. VASP then calculated the cells in r²SCAN+rVV10 at one k-point, without spin. A cell counts as relaxed if no force is over 0.15 eV/Å. A learned potential proposes how the ions follow a strain or a field, and directions in which it slides are pinned. That can leave one cell's modulus a fifth too high. The moduli are Voigt's averages, an upper bound. Neighbours are counted within 1.32 times the cation's usual distance to its three nearest anions, and their means are over the cations. The mean bond length averages each kind of bond's median. The formation energy is from the elements' crystals and molecules, whose runs had their own cutoff and k-meshes, with no correction. The electrons' responses are plain r²SCAN's. The spectrum is of independent electrons on a finer mesh, with the empty bands raised by HSE06's shift. Tauc's line is fitted where α is 30,000 to 200,000 per cm, and no gap is given where it ends well below the cells' lowest transitions. The index is at 633 nm, from ε∞ in a finite field, with that spectrum's dispersion.", "check_against_measurements": {"summary": "Against measurements on dense films and bulk glasses of oxides and oxynitrides, this method's mean error, and its root-mean-square error in a change, were: density 1% low and 5% (45 cases); Young's modulus 18% low and 21% (29 cases); index 1% high and 3% (34 cases); dielectric constant κ 3% low and 37% (76 cases); Tauc gap 13% low and 23% (31 cases, and 1 with no value). Over amorphous materials of all sorts, they were 1% high and 2% for 50 bond lengths, and 1% high and 13% for 53 coordination numbers. No formation energy or thermal conductivity was compared.", "properties": {"density": {"bar": "met", "least_change_taken_as_resolved": "12%"}, "Young's modulus": {"bar": "missed, with an error in a change of 21% (23% among films), against a bar of 11% and 64% for predicting no change", "least_change_taken_as_resolved": "26%"}, "refractive index": {"bar": "missed, with an error in a change of 4.1% among films, against a bar of 3.5% and 19% for predicting no change", "least_change_taken_as_resolved": "7%"}, "dielectric constant κ": {"bar": "missed, with an error in a change of 37% (45% among films), against a bar of 15% and 90% for predicting no change", "least_change_taken_as_resolved": "45%"}, "Tauc gap": {"bar": "missed, with an error in a change of 23%, against a bar of 9% and 39% for predicting no change", "least_change_taken_as_resolved": "26%"}, "mean bond length": {"bar": "missed, with an error in a change of 2.7% among films, against a bar of 2% and 22% for predicting no change", "least_change_taken_as_resolved": "4%"}, "mean coordination number": {"bar": "missed, with an error in a change of 13% (15% among films), against a bar of 10% and 69% for predicting no change", "least_change_taken_as_resolved": "17%"}}}, "atoms_in_the_cell": {"Al": 8, "Ge": 11, "O": 66, "Si": 16}, "density_g_per_cm3": 2.901, "youngs_modulus_gpa": 63.585, "mean_coordination": 4.029, "mean_bond_length_angstrom": 1.693, "formation_energy_ev_per_atom": -2.593, "bulk_modulus_gpa": 42.196, "shear_modulus_gpa": 25.457, "failures": [], "structure_from_the_learned_potential": {"cubic_cell_side_angstrom": 11.319, "positions_angstrom": {"Al": [[11.284, 9.582, 6.7], [1.403, 7.998, 8.154], [8.245, 2.373, 3.41], [4.684, 0.084, 11.13], [2.814, 7.452, 3.727], [0.148, 6.71, 5.278], [7.571, 1.638, 1.032], [4.377, 9.397, 8.634]], "Ge": [[5.458, 6.897, 7.338], [7.395, 7.873, 9.578], [4.552, 0.833, 7.918], [10.879, 3.927, 3.926], [7.896, 4.945, 10.575], [2.688, 5.359, 8.519], [3.4, 10.459, 4.158], [6.794, 6.162, 2.005], [1.068, 6.957, 1.904], [4.571, 4.693, 3.849], [6.935, 4.536, 6.011]], "O": [[7.861, 3.096, 1.882], [3.275, 10.685, 2.462], [0.224, 4.755, 5.54], [2.845, 4.869, 10.172], [7.094, 2.248, 4.69], [4.279, 5.888, 8.043], [5.727, 4.913, 2.545], [1.273, 6.344, 8.538], [2.7, 8.946, 4.589], [8.227, 4.789, 4.875], [8.266, 0.656, 6.413], [6.901, 6.058, 6.911], [0.88, 5.738, 0.673], [2.493, 3.655, 1.006], [5.337, 4.309, 5.378], [11.094, 3.86, 7.932], [9.771, 6.996, 5.112], [9.444, 4.566, 9.914], [5.158, 9.92, 0.521], [3.079, 0.542, 0.187], [2.319, 4.194, 7.26], [2.689, 7.534, 1.971], [5.674, 1.156, 6.625], [11.138, 8.134, 1.735], [1.071, 3.865, 3.138], [0.525, 3.65, 10.477], [9.795, 10.307, 2.013], [7.806, 6.834, 3.271], [7.358, 3.197, 7.055], [0.944, 10.565, 1.182], [8.552, 10.336, 4.305], [2.82, 0.576, 4.968], [7.347, 8.823, 11.0], [7.477, 1.387, 9.11], [7.248, 9.553, 2.148], [3.74, 6.126, 4.273], [9.37, 10.859, 9.093], [7.984, 5.705, 0.802], [10.48, 9.382, 10.93], [7.022, 9.652, 6.306], [1.042, 2.273, 6.083], [5.822, 7.48, 1.392], [2.873, 1.098, 7.573], [7.872, 0.725, 2.544], [4.543, 10.254, 7.091], [10.057, 5.291, 3.195], [5.022, 7.976, 6.049], [5.844, 8.213, 8.623], [8.75, 0.932, 11.31], [10.074, 2.026, 9.343], [9.625, 9.699, 6.523], [5.121, 10.212, 4.508], [6.801, 3.608, 10.462], [7.12, 6.169, 9.589], [4.716, 10.974, 9.378], [4.952, 2.206, 9.027], [6.013, 1.347, 0.007], [3.616, 3.3, 3.368], [1.083, 6.784, 3.775], [0.742, 7.963, 6.414], [0.902, 10.97, 6.469], [0.066, 9.171, 8.507], [8.967, 8.25, 8.955], [9.904, 2.538, 4.016], [2.916, 8.581, 8.672], [1.815, 1.505, 2.317]], "Si": [[1.9, 0.87, 6.276], [8.939, 0.955, 9.731], [1.671, 4.51, 11.243], [5.468, 9.554, 5.93], [6.303, 2.199, 9.884], [2.283, 3.036, 2.479], [2.247, 0.165, 1.499], [8.387, 10.435, 5.896], [6.334, 8.962, 0.969], [7.11, 1.782, 6.22], [10.951, 9.629, 1.135], [8.383, 10.513, 2.74], [10.023, 9.424, 9.404], [10.607, 3.535, 9.444], [8.932, 6.061, 4.125], [0.856, 3.735, 6.752]]}}, "structure_relaxed_by_dft": {"cubic_cell_side_angstrom": 11.298, "positions_angstrom": {"Al": [[11.282, 9.562, 6.679], [1.404, 7.972, 8.145], [8.226, 2.384, 3.396], [4.658, 0.085, 11.112], [2.811, 7.442, 3.728], [0.15, 6.7, 5.279], [7.533, 1.641, 1.027], [4.377, 9.379, 8.629]], "Ge": [[5.455, 6.88, 7.311], [7.387, 7.856, 9.559], [4.535, 0.83, 7.891], [10.859, 3.934, 3.913], [7.889, 4.934, 10.568], [2.694, 5.342, 8.51], [3.405, 10.455, 4.152], [6.77, 6.15, 2.013], [1.074, 6.929, 1.906], [4.556, 4.673, 3.87], [6.943, 4.527, 6.008]], "O": [[7.831, 3.106, 1.87], [3.285, 10.676, 2.451], [0.217, 4.761, 5.528], [2.863, 4.848, 10.162], [7.087, 2.259, 4.682], [4.287, 5.866, 8.029], [5.705, 4.897, 2.557], [1.266, 6.321, 8.542], [2.693, 8.945, 4.579], [8.224, 4.777, 4.854], [8.261, 0.655, 6.401], [6.917, 6.061, 6.893], [0.886, 5.704, 0.677], [2.504, 3.627, 1.012], [5.329, 4.305, 5.401], [11.062, 3.859, 7.909], [9.759, 6.994, 5.105], [9.445, 4.567, 9.914], [5.127, 9.883, 0.49], [3.056, 0.559, 0.186], [2.316, 4.193, 7.234], [2.697, 7.516, 1.969], [5.664, 1.16, 6.603], [11.121, 8.107, 1.733], [1.078, 3.871, 3.137], [0.544, 3.624, 10.445], [9.756, 10.274, 2.004], [7.778, 6.838, 3.278], [7.372, 3.188, 7.054], [0.933, 10.538, 1.195], [8.526, 10.303, 4.299], [2.834, 0.601, 4.952], [7.34, 8.802, 10.986], [7.442, 1.363, 9.079], [7.201, 9.55, 2.145], [3.721, 6.109, 4.287], [9.347, 10.833, 9.073], [7.972, 5.71, 0.813], [10.47, 9.355, 10.906], [7.013, 9.637, 6.317], [1.03, 2.282, 6.049], [5.791, 7.461, 1.392], [2.854, 1.117, 7.553], [7.858, 0.737, 2.542], [4.529, 10.238, 7.078], [10.037, 5.297, 3.172], [5.018, 7.96, 6.021], [5.839, 8.204, 8.602], [8.708, 0.933, 11.285], [10.043, 2.023, 9.324], [9.622, 9.674, 6.51], [5.129, 10.207, 4.493], [6.802, 3.59, 10.436], [7.104, 6.153, 9.578], [4.692, 10.962, 9.363], [4.932, 2.216, 8.994], [5.986, 1.34, 0.005], [3.612, 3.27, 3.388], [1.079, 6.778, 3.774], [0.76, 7.943, 6.408], [0.905, 10.954, 6.432], [0.08, 9.158, 8.487], [8.964, 8.224, 8.936], [9.889, 2.537, 3.991], [2.923, 8.548, 8.646], [1.79, 1.493, 2.333]], "Si": [[1.895, 0.885, 6.249], [8.908, 0.95, 9.706], [1.684, 4.481, 11.225], [5.464, 9.541, 5.918], [6.277, 2.192, 9.856], [2.282, 3.019, 2.488], [2.231, 0.165, 1.5], [8.379, 10.411, 5.892], [6.306, 8.939, 0.962], [7.105, 1.781, 6.211], [10.921, 9.598, 1.136], [8.348, 10.497, 2.736], [10.013, 9.404, 9.379], [10.592, 3.528, 9.425], [8.916, 6.064, 4.116], [0.849, 3.738, 6.734]]}}, "run_times": ["melt and quench on the learned potential PET-MAD-S 1.6 (with VASP's single points, to correct its pressure), 6 runs (96 to 101 atoms): 6,565 to 11,265 s each on 4 vCPUs (AMD EPYC).", "r²SCAN+rVV10 relaxation in VASP, 6 runs (96 to 101 atoms): 393 to 718 s each on 16 vCPUs (AMD EPYC, Intel Xeon).", "r²SCAN response to a field in VASP, 4 runs (96 to 101 atoms): 1,812 to 2,351 s each on 16 vCPUs (AMD EPYC).", "r²SCAN+rVV10 force constants in VASP, 4 runs (96 to 101 atoms): 1,128 to 1,766 s each on 16 vCPUs (AMD EPYC, Intel Xeon).", "r²SCAN+rVV10 elastic constants in VASP, 6 runs (96 to 101 atoms): 1,238 to 2,259 s each on 16 vCPUs (AMD EPYC, Intel Xeon).", "HSE06 levels in VASP, 4 runs (96 to 101 atoms): 144 to 275 s each on 16 vCPUs (AMD EPYC).", "r²SCAN optical spectrum in VASP, 4 runs (96 to 101 atoms): 560 to 1,076 s each on 16 vCPUs (AMD EPYC, Intel Xeon).", "r²SCAN response to a field in VASP (again, by damped steps, as the Born charges had missed their sum rule), 3 runs (96 to 101 atoms): 2,351 to 4,087 s each on 16 vCPUs (AMD EPYC)."]}